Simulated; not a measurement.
{"formula": "AgCd5Cl12", "space_group": "C2/m", "property": "effective masses", "method": {"name": "r²SCAN+rVV10 without spin–orbit coupling or phonons, as the bare bands' conductivity masses, averaged over each edge's carriers at 300 K", "program": "The DFT code and BoltzTraP2 26.3.1"}, "notes": ["The layers lie in the ab plane.", "A carrier's mass is the harmonic mean over directions.", "The distance to the next band is the least at one k-point, among the states within 0.1 eV of the edge.", "The masses are averaged over magnetic domains.", "The moments are held in their order, which a real crystal may have lost at 300 K. Another order, even of nearly the same energy, can halve or double a heavy mass.", "Values are capped at 50 mₑ. A heavier mass is only rough, and the interpolation's noise can make it far too light.", "The calculated cell is nearly 6 copies of a smaller one. That folds the bands, so the next band can be the same one, brought from another wavevector.", "The remaining notes are on the crystal's structure and ground state.", "Without a U, the gap in r²SCAN+rVV10 of a compound with moments on an open d shell can be several times too narrow.", "r²SCAN+rVV10 can choose the wrong magnetic order, or give one to a crystal that really has none."], "caution": "Some of these results are doubtful; see the notes after them.", "values": {"electron_mass_mₑ": "over 50", "electron_masses_by_direction_mₑ": {"along b": "over 50", "at 2° from the normal to the bc plane": "over 50", "at 2° from c": "over 50"}, "electron_mass_within_layers_mₑ": "over 50", "electron_density_of_states_mass_mₑ": 16, "effective_density_of_conduction_states_at_300_K_per_cm3": 1.7e+21, "distance_to_the_next_conduction_band_of_its_spin_eV": 2.96, "hole_mass_mₑ": 37, "hole_masses_by_direction_mₑ": {"at 24° from a": 20, "at 5° from [101]": "over 50", "along b": "over 50"}, "hole_mass_within_layers_mₑ": 34, "hole_density_of_states_mass_mₑ": 14, "effective_density_of_valence_states_at_300_K_per_cm3": 1.3e+21, "distance_to_the_next_valence_band_of_its_spin_eV": 0.01}, "structure": {"cell": {"a": 6.711, "b": 11.319, "c": 11.911, "beta": 102.63}, "sites": [["Ag", "2a", 0, 0, 0], ["Cd", "2d", 0, 0.5, 0.5], ["Cd", "4g", 0, 0.3386, 0], ["Cd", "4h", 0, 0.1666, 0.5], ["Cl", "4i", 0.1211, 0, 0.3766], ["Cl", "4i", 0.3067, 0, 0.8678], ["Cl", "8j", 0.199, 0.1606, 0.1187], ["Cl", "8j", 0.1189, 0.3325, 0.3757]], "relaxed_in": "r²SCAN+rVV10", "starting_structure": "a calculated one from the Alexandria database"}, "ground_state": {"method": "r²SCAN+rVV10", "program": "dft", "energy_above_hull_meV_per_atom": 12, "magnetic_order": "antiferromagnetic", "kind_of_order_is_decided_in_this_method": false}, "notes_on_the_results": {"notes": ["Electrons: 200 mₑ along b, 400 at 2° from the normal to the bc plane and 930 at 2° from c, with a harmonic mean of 350. Within the layers the mass runs from 200 mₑ along b to 420 along a, with a harmonic mean of 270. Their density-of-states mass, with all bands and valleys, is 16.4 mₑ. At the edge's own wavevector, the next band of its spin lies 4.19 eV higher. Among the states within 0.1 eV of the edge, that vertical distance falls to about 2.96 eV.", "Holes: 19.7 mₑ at 24° from a, 57 at 5° from [101] and 71 along b, with a harmonic mean of 36.5. Within the layers the mass runs from 22.2 mₑ along a to 71 along b, with a harmonic mean of 33.8, or 30.7 with the heavier counted as 50. Their density-of-states mass, with all bands and valleys, is 13.7 mₑ. At the edge's own wavevector, the next band of its spin lies 0.06 eV lower. Among the states within 0.1 eV of the edge, that vertical distance falls to about 0.01 eV.", "The gap of these bands, 0.69 eV, is well under HSE06's, 1.65, so their edges may be other states than the real ones, or have other shapes.", "A check of the slopes at some points suggests that the interpolation makes the holes about 10% too heavy.", "The remaining notes are on the crystal's structure and ground state.", "The magnetic order is undecided, since the lowest states are too close to rank with confidence."], "on_the_method": {"known_error": "We have no test on magnets or on bands as narrow as its electrons' and holes', whose masses depend strongly on the functional, and whose real carriers often hop as small polarons."}}, "run_times": {"this_property": ["r²SCAN+rVV10 single point with band energies, 7 runs (36 atoms, 54 k-points, spin-polarised): from 61 s (bands at 1 k-point) to 9.1 min (bands at 160 k-points) on 16 vCPUs, summing to 40 min.", "BoltzTraP2, band interpolation and Boltzmann transport (36 atoms, 10 bands, 76 irreducible k-points): 4 s on 4 vCPUs (AMD EPYC).", "Together these used 11 vCPU-hours."]}}